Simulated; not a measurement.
{"reaction": "Mo(iPrCp)2H2 → Mo(iPrCp)H2 + iPrCp", "what": "Loss of iPrCp from dihydridobis(isopropylcyclopentadienyl)molybdenum as a radical, in the gas", "ligands": {"iPrCp": "isopropylcyclopentadienyl"}, "about": "Each species is calculated as one uncharged molecule in vacuum, in its lowest form found, whatever its form in a real solid, liquid or vapour. Molecules are chosen to fill series, and some have never been made.", "series": ["Loss of X from MoH2X2 as a radical, in the gas"], "method": {"program": "The DFT code, in Gaussian basis sets, with all electrons and scalar relativity (X2C).", "structures": "Shapes, conformers and spins were searched with the learned potential OrbMol-v2. The lowest few of each spin were then relaxed in PBE0-D3(BJ), which also gave the harmonic vibrations. That used x2c-TZVPPall on C and H, and the energies' basis on other atoms.", "energies": "Single points on those structures, each with a search for lower electronic states, in x2c-TZVPPall (quadruple zeta from K on) with added diffuse functions, and with no counterpoise correction. Open shells are unrestricted, and so is a singlet where that lowers it. Each species has the spin that is lowest in ωB97M-V, which is the main method. ωB97M(2) is a double hybrid. Its second-order term can fail badly for a partly filled d shell, above all in the first row.", "CCSD(T)": "On restricted Hartree–Fock orbitals, in x2c-TZVPPall, plus MP2's change on going to x2c-QZVPPall with added diffuse functions. Hf to Hg instead have cc-pwCVTZ-PP and cc-pwCVQZ-PP, with core potentials. The valence is correlated, with any shells just under it, and the rest is frozen. It isn't extrapolated to a complete basis.", "thermal_terms": "An ideal gas at 1 bar, of rigid rotors with PBE0-D3(BJ)'s unscaled harmonic vibrations. The entropy of modes under about 100 cm⁻¹ is damped by Grimme's formula. Only one conformer counts, so entropies and free energies of floppy molecules are rough. All the methods share these terms, and the spin–orbit shift.", "charges_and_bond_orders": "Intrinsic charges and spin populations come from the DFT code's own form of intrinsic atomic orbitals, and bond orders are Wiberg–Mayer indices in similar orbitals.", "spin_orbit_coupling": "Its shift is that of self-consistent two-component PBE0, in a triple-zeta basis with spin–orbit core potentials on heavy atoms. A light degenerate radical has its first-order lowering instead, and a free F, Cl or Br atom has its hydride's shift plus that lowering (an atom's from the DFT code's built-in PBE atom)."}, "check_against_measurements": "This reaction counts as unchecked, as the check had too few cases like it. On 30 measured transition metals' bond enthalpies (nearly all to F, Cl or methyl, and none of them to Zr or Hf), ωB97M-V is off by a mean of 18 kJ/mol (4.8%), and passes the marks that were set beforehand.", "check_of_the_search": "Of 139 random reactions that were searched again, with 2.5 times the effort and other random starts, 0 of 263 species and 2 of 32 saddles came out over 4 kJ/mol lower. The largest fall in a barrier was 41 kJ/mol (13%). The reaction enthalpies moved by a mean of 0.1 kJ/mol (0.04%). That leaves out 1 whose repeat hadn't ended.", "doubts": ["Some of these results are doubtful; see the notes after them."], "products_less_reactants": {"enthalpy_at_298_K_kJ_per_mol": {"ωB97M-V": 483.8, "PBE0-D3(BJ)": 477.3, "r²SCAN-D4": 464.1, "ωB97M(2)": 545.2, "CCSD(T)": 524.6}, "agreement": "The 5 values agree on its sign. They span 81 kJ/mol, or 17% of ωB97M-V's.", "its_parts_kJ_per_mol": {"ωB97M-V electronic energy": 507.0, "spin–orbit shift": -0.4, "PBE0-D3(BJ) zero-point energy": -29.1, "heating to 298 K": 6.4}, "PBE0-D3(BJ)_entropy_at_298_K_J_per_mol_K": 266, "ωB97M-V_Gibbs_energy_at_1_bar_kJ_per_mol": {"298 K": 404, "500 K": 349, "700 K": 293}, "D3(BJ)_dispersion's_part_of_PBE0's_value_kJ_per_mol": 28.1}, "the_broken_bond_in_PBE0-D3(BJ)": {"ligand": "iPrCp", "binds": "by 5 of its 5 possible donor atoms", "distances_Å": {"Mo–C": [2.226, 2.258, 2.271, 2.308, 2.342]}, "sum_of_those_bonds'_orders": 1.71, "ligand's_intrinsic_charge_e": -0.2, "ligand's_Bader_charge_e": -0.38, "electronic_energy_to_part_the_unrelaxed_fragments_kJ_per_mol": 597, "their_relaxation_afterwards_kJ_per_mol": {"the rest": -73, "the ligand": -24}}, "repeat_with_ωB97M-V's_structures": {"reaction": {"enthalpy_at_298_K_kJ_per_mol": {"ωB97M-V": 484.3, "PBE0-D3(BJ)": 476.8, "r²SCAN-D4": 464.7, "ωB97M(2)": 544.9}, "change_from_the_first_kJ_per_mol": {"ωB97M-V electronic energy": 0.6, "zero-point energy": 0.0}}}, "ceilings_on_the_rate": {"method": "A rough ceiling, as no path was searched: the equilibrium constant, times the rate at which the two products would rejoin if every collision of hard spheres 5 Å across did so, and at most kT/h. A barrier to rejoining, a change of spin or the need to line up makes the real rate lower, perhaps by powers of ten. It's the forward rate alone, in the high-pressure limit, so a small molecule at a reactor's pressure can be far slower, and a surface far faster. The rates aren't checked against measurements, and an error of 10 kJ/mol changes one 8-fold at 300 °C. The methods share their entropies, whose error can be tenfold too, and isn't in the spread.", "200 °C": {"log10_of_the_rate_per_s": {"ωB97M-V": -29.7, "PBE0-D3(BJ)": -29.0, "r²SCAN-D4": -27.5, "ωB97M(2)": -36.5, "CCSD(T)": -34.2}, "spread_across_methods_in_powers_of_ten": 9.0, "in_ωB97M-V": {"set_by": "the products' parting", "ΔH_kJ_per_mol": 485, "log10_of_the_prefactor_of_exp(−ΔH/RT)_per_s": 23.9}}, "300 °C": {"log10_of_the_rate_per_s": {"ωB97M-V": -20.3, "PBE0-D3(BJ)": -19.7, "r²SCAN-D4": -18.5, "ωB97M(2)": -25.9, "CCSD(T)": -24.0}, "spread_across_methods_in_powers_of_ten": 7.4, "in_ωB97M-V": {"set_by": "the products' parting", "ΔH_kJ_per_mol": 485, "log10_of_the_prefactor_of_exp(−ΔH/RT)_per_s": 23.9}}, "400 °C": {"log10_of_the_rate_per_s": {"ωB97M-V": -13.8, "PBE0-D3(BJ)": -13.2, "r²SCAN-D4": -12.2, "ωB97M(2)": -18.5, "CCSD(T)": -16.9}, "spread_across_methods_in_powers_of_ten": 6.3, "in_ωB97M-V": {"set_by": "the products' parting", "ΔH_kJ_per_mol": 485, "log10_of_the_prefactor_of_exp(−ΔH/RT)_per_s": 23.9}}}, "species": [{"species": "Mo(iPrCp)2H2", "name": "dihydridobis(isopropylcyclopentadienyl)molybdenum", "formula": "C16H24Mo", "spin": "singlet", "spins_tried": ["singlet", "triplet"], "starts_relaxed": {"by the learned potential": 50, "by DFT, until clearly higher": 3}, "in_PBE0-D3(BJ)": {"bonds_to_the_centre": [{"ligand": "iPrCp", "count": 1, "binds": "by 5 of its 5 possible donor atoms", "distances_Å": {"Mo–C": [2.226, 2.258, 2.271, 2.308, 2.342]}, "sum_of_those_bonds'_orders": 1.71, "ligand's_intrinsic_charge_e": -0.2}, {"ligand": "iPrCp", "count": 1, "binds": "by 5 of its 5 possible donor atoms", "distances_Å": {"Mo–C": [2.224, 2.261, 2.263, 2.314, 2.332]}, "sum_of_those_bonds'_orders": 1.71, "ligand's_intrinsic_charge_e": -0.2}, {"ligand": "H", "count": 2, "distances_Å": {"Mo–H": 1.675}, "bond_order": 0.76, "relaxed_force_constant_N_per_m": 213, "ligand's_intrinsic_charge_e": -0.12}], "angles_degrees": {"H–Mo–H": [76], "H–Mo–iPrCp": [100, 101], "iPrCp–Mo–iPrCp": [153]}, "centre's_charge_e": {"intrinsic": 0.65, "Bader": 1.29}, "dipole_moment_D": 1.0, "highest_filled_level_eV": -4.84, "orbital_gap_eV": 4.55, "zero_point_energy_kJ_per_mol": 930.6, "entropy_at_298_K_J_per_mol_K": 550, "strongest_harmonic_infrared_bands_[cm⁻¹,km/mol]": [[777, 46], [3045, 72], [3119, 48], [3126, 97], [3133, 46]], "atoms_Å": "Mo 0.000 0.000 0.000; C 1.798 -1.098 0.849; C 1.303 -0.306 1.921; C 0.902 -0.804 3.282; C 0.362 -2.226 3.256; C -0.070 0.128 3.988; C 1.390 1.050 1.514; C 1.948 1.122 0.211; C 2.206 -0.219 -0.198; H 1.891 -2.171 0.850; H 1.833 -0.817 3.866; H 0.136 -2.562 4.269; H -0.555 -2.269 2.663; H 1.077 -2.929 2.825; H -0.300 -0.253 4.985; H -0.999 0.203 3.421; H 0.338 1.133 4.105; H 1.079 1.897 2.101; H 2.176 2.023 -0.333; H 2.658 -0.521 -1.129; C -0.947 -1.569 -1.328; C -2.034 -0.844 -0.769; C -3.161 -1.450 0.016; C -3.879 -0.440 0.896; C -4.137 -2.128 -0.944; C -1.915 0.500 -1.198; C -0.772 0.630 -2.029; C -0.175 -0.663 -2.116; H -0.780 -2.628 -1.215; H -2.726 -2.220 0.660; H -3.178 0.068 1.558; H -4.388 0.315 0.291; H -4.638 -0.937 1.503; H -3.636 -2.881 -1.555; H -4.942 -2.617 -0.392; H -4.587 -1.395 -1.618; H -2.582 1.302 -0.929; H -0.453 1.527 -2.533; H 0.694 -0.919 -2.700; H -0.749 1.361 0.626; H -0.923 -0.592 1.259"}}, {"species": "Mo(iPrCp)H2", "name": "dihydrido(isopropylcyclopentadienyl)molybdenum", "formula": "C8H13Mo", "spin": "quartet", "⟨S²⟩_in_ωB97M-V": 3.773, "spins_tried": ["doublet", "quartet"], "electronic_energies_of_other_low_spins_over_this_one_kJ_per_mol": {"doublet": {"ωB97M-V": 19.7, "PBE0-D3(BJ)": 22.9, "r²SCAN-D4": 19.7, "ωB97M(2)": 3.1}}, "starts_relaxed": {"by the learned potential": 66, "by DFT, until clearly higher": 6}, "in_PBE0-D3(BJ)": {"bonds_to_the_centre": [{"ligand": "iPrCp", "count": 1, "binds": "by 5 of its 5 possible donor atoms", "distances_Å": {"Mo–C": [2.296, 2.303, 2.383, 2.39, 2.392]}, "sum_of_those_bonds'_orders": 1.4, "ligand's_intrinsic_charge_e": -0.24}, {"ligand": "H", "count": 2, "distances_Å": {"Mo–H": 1.741}, "bond_order": 0.78, "relaxed_force_constant_N_per_m": 172, "ligand's_intrinsic_charge_e": -0.32}], "angles_degrees": {"H–Mo–H": [92], "H–Mo–iPrCp": [127]}, "centre's_charge_e": {"intrinsic": 0.88, "Bader": 1.25}, "centre's_intrinsic_spin_population": 3.01, "dipole_moment_D": 3.47, "highest_filled_level_eV": -5.97, "orbital_gap_eV": 3.84, "zero_point_energy_kJ_per_mol": 470.5, "entropy_at_298_K_J_per_mol_K": 439, "strongest_harmonic_infrared_bands_[cm⁻¹,km/mol]": [[225, 117], [817, 48], [1746, 250], [1790, 430], [3126, 48]], "atoms_Å": "Mo 0.000 0.000 0.000; C -1.941 -0.991 -0.962; C -0.866 -1.915 -0.940; C -0.223 -2.592 -2.119; C -0.514 -1.873 -3.427; C 1.278 -2.776 -1.928; C -0.573 -2.179 0.441; C -1.457 -1.429 1.243; C -2.268 -0.660 0.373; H -2.398 -0.575 -1.845; H -0.678 -3.590 -2.173; H -0.109 -0.859 -3.402; H -1.584 -1.814 -3.631; H -0.049 -2.405 -4.259; H 1.514 -3.331 -1.019; H 1.776 -1.805 -1.870; H 1.699 -3.326 -2.772; H 0.191 -2.849 0.803; H -1.474 -1.406 2.321; H -3.027 0.046 0.678; H 1.491 0.023 0.900; H 0.770 0.698 -1.402"}}, {"species": "iPrCp", "name": "isopropylcyclopentadienyl radical", "formula": "C8H11", "smiles": "CC(C)C1=CC=C[CH]1", "spin": "doublet", "⟨S²⟩_in_ωB97M-V": 0.766}], "notes_on_the_results": {"doubts": ["ωB97M-V's reaction energy is 41 kJ/mol below CCSD(T)'s 548 (both electronic), so the main value is unsure.", "The reaction energy by ωB97M(2) lies 61 kJ/mol outside the range of ωB97M-V, PBE0-D3(BJ) and r²SCAN-D4. Either side may be wrong, as where one determinant describes a species badly.", "In ωB97M-V the doublet of Mo(iPrCp)H2 is only 20 kJ/mol higher, which is too little to be sure of its spin."]}, "run_times": ["search over shapes, conformers and spins, with the learned potential OrbMol-v2, 3 runs (19 to 41 atoms): 40 to 524 s each on 4 vCPUs (AMD EPYC).", "PBE0-D3(BJ) relaxations and vibrations, in the DFT code (41 atoms): 920 s on 16 vCPUs (AMD EPYC).", "single points in four functionals, with PBE0's charges and bond orders, in the DFT code, 2 runs (41 atoms): 604 to 860 s each on 16 vCPUs (AMD EPYC).", "PBE0-D3(BJ) relaxations and vibrations, in the DFT code, 2 runs (19 to 22 atoms): 66 to 1,513 s each on 8 vCPUs (AMD EPYC).", "single points in four functionals, with PBE0's charges and bond orders, in the DFT code, 5 runs (19 to 22 atoms): 61 to 822 s each on 8 vCPUs (AMD EPYC, Intel Xeon).", "PBE0 single points without and with spin–orbit coupling, in the DFT code (41 atoms): 26 s on 16 vCPUs (AMD EPYC).", "CCSD(T) in a triple-zeta basis, and MP2 in a quadruple-zeta one, in the DFT code, 2 runs (22 to 41 atoms): 78 to 220 s each on one H200.", "PBE0 single points without and with spin–orbit coupling, in the DFT code (22 atoms): 115 s on 8 vCPUs (AMD EPYC).", "PBE0 single points without and with spin–orbit coupling, in the DFT code (19 atoms): 45 s on 4 vCPUs (AMD EPYC).", "CCSD(T) in a triple-zeta basis, and MP2 in a quadruple-zeta one, in the DFT code, in which at least one calculation stopped for want of memory (19 atoms): 153 s on 16 vCPUs (AMD EPYC).", "CCSD(T) in a triple-zeta basis, and MP2 in a quadruple-zeta one, in the DFT code (19 atoms): 523 s on 32 vCPUs (AMD EPYC).", "PBE0-D3(BJ) single points of the two unrelaxed fragments, in the DFT code (22 atoms): 12 s on 16 vCPUs (AMD EPYC).", "ωB97M-V relaxation and vibrations, in the DFT code (41 atoms): 688 s on 32 vCPUs (AMD EPYC).", "ωB97M-V relaxation and vibrations, in the DFT code, 2 runs (19 to 22 atoms): 271 to 447 s each on 16 vCPUs (AMD EPYC, Intel Xeon)."]}